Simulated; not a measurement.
{"formula": "Ge(SeO3)2", "space_group": "P2_1/c", "property": "point defect", "of": {"defect": "O vacancy", "site": ["O", "4e", 0.2839, 0.1604, 0.9828]}, "method": {"name": "HSE06 supercell at one k-point, with the atoms held where r²SCAN left them after a search in PBEsol, and corrected for its size", "program": "VASP 6.6.1, with our DFT code for the band gap and the permittivities, and pydefect 0.10.1 for the correction", "known_error": "Seven anion vacancies' levels were 0.5 eV from measured ones on average."}, "notes": ["The remaining notes are on the crystal's structure and ground state.", "The gap in r²SCAN is typically 20 to 30% too narrow, by our tests."], "caution": "Some of these results are doubtful; see the notes after them.", "structure": {"cell": {"a": 5.067, "b": 6.879, "c": 8.83, "beta": 124.1}, "sites": [["Ge", "2a", 0, 0, 0], ["Se", "4e", 0.3106, 0.1727, 0.7964], ["O", "4e", 0.1951, 0.0891, 0.242], ["O", "4e", 0.2882, 0.7128, 0.5872], ["O", "4e", 0.2839, 0.1604, 0.9828]], "relaxed_in": "r²SCAN", "starting_structure": "a calculated one from the Materials Project"}, "values": {"host_band_gap_eV": 5.83, "stable_charges": [2, 1, 0, -2], "further_charges_may_be_stable": true, "transition_levels": [{"charges": "+2/+1", "above_valence_band_eV": 1.77, "below_conduction_band_eV": 4.06}, {"charges": "+1/0", "above_valence_band_eV": 2.58, "below_conduction_band_eV": 3.25}, {"charges": "0/-2", "above_valence_band_eV": 4.67, "below_conduction_band_eV": 1.16}]}, "ground_state": {"method": "r²SCAN", "program": "our DFT code", "energy_above_hull_meV_per_atom": 0, "magnetic_order": "none"}, "notes_on_the_results": {"notes": ["Charges from +2 to −2 were calculated, in a supercell of 72 atoms whose images lie 10.1 Å apart. There, at one mean-value k-point, away from Γ, VASP relaxed 15 defect structures with PBEsol, and then, with r²SCAN, the best at each charge that the defect held. A relaxation stops, often at its first step in the second functional, once it is predicted to gain under 4 meV more in the first or 8 meV in the second, and that gain is counted. One that runs out of steps may have up to 50 meV left. The size correction (after Kumagai and Oba) uses a static permittivity of 6.4 to 8.9 by axis. Of three sites it is on the one that is lowest at a charge of +2, by 0.04 and 0.05 eV in PBEsol. Its other charges were started only there, and on another site its levels may differ.", "VASP then ran HSE06 on five of the defect's structures and on the perfect cell, with the atoms held. Those are the states that were stable in r²SCAN or might become so, and the hybrid hasn't tested any other charge. The valence-band top is the perfect cell's highest level, moved by r²SCAN's step from its k-point to the true top, and the gap of 5.8 eV is HSE06's by our DFT code.", "As the Fermi level rises through the gap, the defect's charge goes from +2 to +1, then 0, then −2. (+2/+1) lies 1.77 eV above the valence-band top and 4.06 eV below the conduction-band bottom. (+1/0) lies 2.58 eV above the valence-band top and 3.25 eV below the conduction-band bottom. (0/−2) lies 4.67 eV above the valence-band top and 1.16 eV below the conduction-band bottom. It takes more than one electron at once, but there the charge −1 lies 0.01 eV higher, so near that a negative U isn't shown.", "Counting from the valence-band top, the study from r²SCAN's energies, in the same gap, has (+2/+1) at 1.73 eV; (+1/0) at 2.51 eV; (0/−1) at 4.61 eV; (−1/−2) at 4.68 eV.", "At a charge of +2, its nearest Se (at first 1.73 Å away) moves about 0.85 Å outwards, and its nearest Ge (at first 1.89 Å away) moves about 0.25 Å outwards. At a charge of +1, with one unpaired electron and 59% of the atoms' spin on one Se, its nearest Se (at first 1.73 Å away) moves about 0.05 Å outwards, and its nearest Ge (at first 1.89 Å away) moves about 0.3 Å outwards. At a charge of 0, its nearest Se (at first 1.73 Å away) moves about 0.15 Å inwards, and its nearest Ge (at first 1.89 Å away) moves about 0.05 Å inwards. At a charge of −2, its nearest Se (at first 1.73 Å away) moves about 0.4 Å inwards, and its nearest Ge (at first 1.89 Å away) moves about 0.1 Å inwards.", "HSE06 often makes so wide a gap too narrow, by a few tenths of an eV or, in the widest, by over 2 eV, so levels may lie further from one edge or both than is given, and one just inside the true gap may be missed."]}, "run_times": {"this_property": ["Our DFT code, r²SCAN single point (18 atoms, 40 k-points): 8 s on 4 vCPUs (AMD EPYC).", "Our DFT code, HSE06 single point with band energies (18 atoms, 24 k-points, bands at 5 k-points): 74 s on 16 vCPUs (AMD EPYC).", "Our DFT code, r²SCAN single point with band energies (18 atoms, 72 k-points, bands at 4 k-points): 12 s on 4 vCPUs (AMD EPYC).", "Our DFT code, r²SCAN DFPT Γ-point phonons, permittivity and Born charges with their ground state (18 atoms, 40 k-points, further k-points of its own for the field's response): 30 s on 16 vCPUs (AMD EPYC).", "pydefect, finite-size charge corrections, 20 runs: 2 to 6 s each on 4 vCPUs, summing to 56 s.", "Its runs, timed or not, include those on the perfect crystal, and the semilocal search for the defect's structures."]}}